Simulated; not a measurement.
{"formula": "PoBr", "space_group": "C2/m", "property": "relaxed structure and formation energy", "method": {"name": "r²SCAN+rVV10", "program": "our DFT code", "known_error": "On crystals of molecules or chains in our tests, it missed measured formation enthalpies by 0.07 eV per atom and volumes by 3% on average."}, "notes": ["The values with spin–orbit coupling rest on a further run, with no atom moved. All the others leave it out. In our tests on six compounds, our DFT code and VASP differed by 0.01 eV per atom on average in the coupling's effect on the formation energy.", "The hull is built from a list of measured and predicted phases of these elements, in the same method. Most of those were relaxed by a learned potential and then loosely by DFT, which in a few left the potential's cell as it was.", "Without spin–orbit coupling, which lowers free atoms of Tl, Pb, Bi and Po, the cohesive energy is too high.", "The density takes Po's mass number as 209.", "A label such as Po1 counts that element's sites, in the structure's order.", "Nearly all the compounds of Po from which the hull is built are copies of like elements' compounds, so a missing competing phase is likelier than usual.", "Polonium has no stable isotope, so this crystal is radioactive.", "Its two gaps alone don't show whether spin–orbit coupling has inverted the bands.", "Without spin–orbit coupling, the gap in r²SCAN+rVV10 of a compound of Pb, Bi or Po can be far wider than the real one, as it is in PbTe and Bi₂Te₃.", "With spin–orbit coupling a gap in r²SCAN+rVV10 is usually too narrow, unless the bands are inverted, so it needn't be nearer the real one than the gap without."], "caution": "Some of these results are doubtful; see the notes after them.", "values": {"formation_energy_eV_per_atom": -0.329, "energy_above_hull_meV_per_atom": 18, "cohesive_energy_eV_per_atom": 2.29, "band_gap_eV": 0.62, "gap_is_direct": false, "least_direct_gap_eV": 0.78, "density_g_per_cm3": 6.94, "volume_Å3_per_atom": 34.58, "magnetic_order": "none", "formation_energy_with_spin_orbit_eV_per_atom": -0.304, "band_gap_with_spin_orbit_eV": 0.47, "least_direct_gap_with_spin_orbit_eV": 0.47, "dimensions_of_bonding": 1, "is_polar": false, "nearest_neighbours_Å": {"Po–Br": 2.69}, "neighbours": {"Po1": "1 Br at 2.69 Å and 3 Po (2 at 3.05 and 1 at 3.30 Å) [2 more Br at 3.66 Å]", "Po2": "2 Br at 3.04 Å and 3 Po (2 at 3.05 and 1 at 3.30 Å)", "Br1": "1 Po at 2.69 Å", "Br2": "2 Po at 3.04 Å (89° apart)"}, "lowest_mixture_of_other_formulas": [{"formula": "Po2Br", "space_group": "Pnma", "share_of_atoms": 0.643, "formation_energy_eV_per_atom": -0.253, "structure_is_by_analogy": true}, {"formula": "PoBr4", "space_group": "Pnnm", "share_of_atoms": 0.357, "formation_energy_eV_per_atom": -0.515, "structure_is_by_analogy": true}], "energy_above_that_mixture_meV_per_atom": 18}, "structure": {"cell": {"a": 14.548, "b": 4.265, "c": 11.089, "beta": 126.48}, "sites": [["Po", "4i", 0.0745, 0, 0.344], ["Po", "4i", 0.298, 0, 0.7002], ["Br", "4i", 0.1083, 0, 0.9459], ["Br", "4i", 0.3586, 0, 0.3171]], "relaxed_in": "r²SCAN+rVV10", "before_relaxation": {"source": "a guess, made by putting other elements into another crystal's structure, with its cell estimated from like compounds, by learned potentials and a fit to DFT's volumes", "space_group": "C2/m", "cell": {"a": 14.861, "b": 4.318, "c": 11.796, "beta": 128.37}, "sites": [["Po", "4i", 0.0762, 0, 0.3501], ["Po", "4i", 0.3041, 0, 0.6891], ["Br", "4i", 0.1065, 0, 0.9271], ["Br", "4i", 0.3417, 0, 0.3226]]}}, "notes_on_the_results": {"notes": ["DFT reaches this structure both by itself and after a learned potential has taken the relaxation's first steps. No distortion of lower symmetry was looked for, except any that an order of spins or orbitals brings, so the crystal may be unstable against one.", "With a gap as narrow as this crystal's, r²SCAN+rVV10 can put the wrong valley lowest, as it does in Ge.", "The strongest bonds, judged by their lengths, form chains, and the shortest contact between those is Br–Br at 3.52 Å.", "The formation energy is relative to simple cubic Po and solid Br₂.", "Another structure of this formula, one built by analogy in space group Aea2, lies 5 meV per atom below the crystal, which counts as a tie, and its volume is about 2% larger.", "No moments survive from a start with parallel spins.", "The band gap is indirect, from the zone-boundary point k = (0, 0, 0.5) to the zone-boundary point k = (1, 0, 0). The least direct gap lies at the zone-boundary point k = (1, 0, 0). Here k is in the reciprocal axes of the conventional cell."]}, "run_times": {"relaxation_and_ground_state": ["The learned potential PET-MAD, first guess at the structure, which DFT may not use (8 atoms): 14 s on 4 vCPUs (Intel Xeon).", "Our DFT code, r²SCAN+rVV10 single point, 3 runs (8 atoms): from 25 s (48 k-points) to 69 s (36 k-points, spin-polarised) on 4 vCPUs (Intel Xeon), summing to 2.7 min.", "Our DFT code, r²SCAN+rVV10 relaxation, 2 runs (8 atoms): 54 s (160 k-points, 12 steps) and 2.0 min (81 k-points, 31 steps) on 16 vCPUs (AMD EPYC).", "Our DFT code, r²SCAN+rVV10 relaxation, 2 runs (8 atoms, 36 k-points): 2.8 min (9 steps) and 3.6 min (14 steps) on 4 vCPUs (Intel Xeon).", "Our DFT code, r²SCAN+rVV10 single point with band energies (8 atoms, 108 k-points, bands at 140 k-points): 20 s on 16 vCPUs (Intel Xeon).", "Our DFT code, r²SCAN+rVV10 single point with band energies (8 atoms, 108 k-points, bands at 10 k-points): 38 s on 4 vCPUs (Intel Xeon).", "Our DFT code, r²SCAN+rVV10+SOC single point with band energies, 2 runs (8 atoms, 48 k-points): 51 s (bands at 11 k-points) and 8.0 min (with a search for the band edges over many further k-points) on 16 vCPUs (Intel Xeon).", "Together these used 3.9 vCPU-hours."]}}